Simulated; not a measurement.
{"formula": "PuCuIn5", "space_group": "P4/mmm", "property": "orbital make-up of the electronic states", "method": {"name": "r²SCAN, with Löwdin's projections of the states", "program": "our DFT code", "known_error": "In our tests on 61 crystals, our DFT code and VASP agreed within 0.05 eV on a centre and 1 point on a share nine times in ten, but another choice of orbitals often changes a share by 10 to 60% of itself, and typically moves a centre by 0.1 eV, or by 0.3 for an early metal's d and 0.7 for a metal's p."}, "notes": ["Our DFT code projects the states on free atoms' orbitals, made orthogonal by Löwdin's method, and our own script averages over energy, so counts and shares are approximate.", "A shell's centre is the mean energy of the middle 80% of its filled states, over all its element's atoms, and its marks are the means around their 10% and 90% points. Its count includes its share of the bonds, so a formally empty shell has one too.", "Energies are from the Fermi level, and states are counted down to −12 eV, or −17 for Pu 6d, In 5s and In 5p. A shell may have gaps between its marks, so its centre is a mean and needn't be a level. Weight in a distant band can pull a mark far out, and the centre too.", "In reality the 5f states of Pu are much changed by spin–orbit coupling and by correlation, which are left out, so their figures are only a rough guide.", "Densities of states are of both spins, and are converged to about 5%, except beside narrow peaks and in dips. Those at the Fermi level are averaged over about 0.1 eV, so beside a steep edge they take in its tail.", "The rest of the states lies in shells that aren't named, such as most elements' outer s, or in no orbital, as between the atoms. Most metals' empty p shells aren't projected on, so their neighbours' counts and shares take in part of that weight.", "The d shell of Pu is wide enough to take in part of the neighbours' states, so its weight in the filled states and at the Fermi level can be too high.", "These states are calculated without spin–orbit coupling, which would split In 5p.", "The remaining notes are on the crystal's structure and ground state.", "A partly filled 5f shell has several states in r²SCAN, and a calculation can end in one that is up to 0.1 eV per atom above the lowest, with another gap and another ranking of the magnetic orders. In our tests, r²SCAN's volumes for metals with moments on plutonium ran from 6% too small to 10% too large.", "The ground state's moments on plutonium are the spins alone, without the orbital moments that spin–orbit coupling brings. The real moments on plutonium, and their order, may be quite different, and in many such metals they vanish.", "DFT can miss strong correlation in the 5f bands of plutonium, so the real states at the Fermi level may be quite different.", "r²SCAN can give a metal moments that are too large, or that the real one lacks, and can choose the wrong order."], "structure": {"cell": {"a": 4.688, "c": 7.411}, "sites": [["Pu", "1a", 0, 0, 0], ["Cu", "1b", 0, 0, 0.5], ["In", "1c", 0.5, 0.5, 0], ["In", "4i", 0, 0.5, 0.3002]], "relaxed_in": "r²SCAN", "starting_structure": "a calculated one from the Alexandria database"}, "values": {"filled_shells": {"Pu 6d": {"electrons_per_atom": 2.7, "centre_eV": -3.11, "lower_mark_eV": -7.0, "upper_mark_eV": -0.7}, "Pu 5f": {"electrons_per_atom": 5.6, "centre_eV": -0.89, "lower_mark_eV": -1.6, "upper_mark_eV": -0.3}, "Cu 3d": {"electrons_per_atom": 9.7, "centre_eV": -3.64, "lower_mark_eV": -4.3, "upper_mark_eV": -2.9}, "In 5s": {"electrons_per_atom": 1.1, "centre_eV": -5.64, "lower_mark_eV": -8.6, "upper_mark_eV": -2.0}, "In 5p": {"electrons_per_atom": 1.9, "centre_eV": -3.26, "lower_mark_eV": -7.4, "upper_mark_eV": -0.7}}, "states_at_the_fermi_level_per_eV_per_atom": 0.66, "mean_states_per_eV_per_atom_in_ranges_from_the_fermi_level": {"−1.5 to 0 eV": 0.83, "−0.3 to 0 eV": 0.57, "0 to 0.3 eV": 0.79, "0 to 1.5 eV": 0.54}, "shares_at_the_fermi_level_percent": {"Pu 5f": 48, "In 5p": 30, "Pu 6d": 9, "In 5s": 8, "Cu 3d": 3, "the rest": 2}, "states_at_the_fermi_level_per_eV_per_atom_of_its_element": {"Pu 6d": 0.43, "Pu 5f": 2.23, "Cu 3d": 0.15, "In 5s": 0.07, "In 5p": 0.27}}, "ground_state": {"method": "r²SCAN", "program": "our DFT code", "energy_above_hull_meV_per_atom": 9, "magnetic_order": "antiferromagnetic"}, "notes_on_the_results": {"notes": ["Within 1.5 eV of the Fermi level the density of states, per eV and atom and averaged over about 0.1 eV, is highest (1.32) at −1.30 eV. It stays above half of that from −1.68 to −1.12 eV, which reaches beyond those 1.5 eV. Within 1.5 eV of the Fermi level it is lowest (0.39) at +0.80 eV."]}, "run_times": {"this_property": ["Our DFT code, r²SCAN single point with density of states (14 atoms, 6×6×6 k-mesh, 11×11×11 k-mesh for the density of states, spin-polarised): 39 s on 16 vCPUs (AMD EPYC)."]}}